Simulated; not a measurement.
{"formula": "Sc4Mg3Ag", "space_group": "P4/mmm", "property": "optical response and colour of a metal", "method": {"name": "r²SCAN", "program": "dft", "known_error": "In our tests on 21 metals, its reflectance near 633 nm missed the measured one by 4 percentage points in the median, but by 19 to 28 in copper, TiN and AuAl₂, and in an earlier test by 38 in VN."}, "notes": ["The spectrum is that of independent particles, without local fields or spin–orbit coupling. The free electrons' damping isn't calculated, but taken as 0.1 eV. The transitions between bands are smeared by 0.1 eV, and their lifetimes, which would smooth peaks and dips, are left out.", "A reflectance is a flat surface's at normal incidence, and the colour is that of its mirror reflection in daylight. They and ε are means over polarisations. The film is free-standing and has that mean ε, and the sunlight is AM1.5G. The sphere is far smaller than the wavelength, and a value for a range is a mean over photon energy.", "These are the figures of the magnetic order that is given, and can change much with that order. The plasma energy and colour can be far off if the moments are false.", "The lowest plasmon is taken as the first energy at which ε₁ rises through zero with an ε₂ under 2, or under 5 if that zero is sharp. The strongest peak of energy loss can lie far higher. Over 8 eV ε₁ often grazes zero, so the plasmon can be many eV wide, and another zero could have counted. Its energy hasn't been tested against measurement."], "caution": "The crystal's structure or ground state is in some doubt; see the notes after the results.", "values": {"unscreened_plasma_energy_of_free_electrons_eV": 3.62, "least_unscreened_plasma_energy_over_polarisations_eV": 3.36, "polarisation_of_plasmon_and_onset": "none, as they are those of the mean ε", "lowest_plasmon_eV": 12.0, "interband_onset_eV": null, "reflectance_percent": {"450 nm": 54, "550 nm": 55, "633 nm": 54, "650 nm": 54}, "permittivity_at_633_nm": {"ε1": -3.0, "ε2": 16}, "interband_ε2": {"0.5 eV": 41, "0.75 eV": 25, "1 eV": 18, "1.25 eV": 18, "1.5 eV": 19, "2 eV": 16, "3 eV": 6.8, "5 eV": 6.6}, "plasmonic_quality_−ε1/ε2_at_633_nm": 0.19, "colour_CIELAB": {"L*": 79, "a*": -1, "b*": 1, "C*": 1}, "sunlight_absorbed_by_an_opaque_piece_percent": 42, "daylight_through_a_10_nm_film_percent": 31, "width_of_hyperbolic_range_eV": 0.0, "absorption_of_a_small_sphere_in_water_um2_per_um3": {"400 to 700 nm": 25, "700 to 1350 nm": 7.6}, "mean_interband_ε2_from_800_to_2500_nm": 23}, "structure": {"cell": {"a": 3.531, "c": 14.33}, "sites": [["Sc", "2g", 0, 0, 0.1301], ["Sc", "2g", 0, 0, 0.3866], ["Mg", "1c", 0.5, 0.5, 0], ["Mg", "2h", 0.5, 0.5, 0.2562], ["Ag", "1d", 0.5, 0.5, 0.5]], "relaxed_in": "r²SCAN", "starting_structure": "a calculated one from the Alexandria database"}, "ground_state": {"method": "r²SCAN", "program": "dft", "energy_above_hull_meV_per_atom": 5, "magnetic_order": "antiferromagnetic", "kind_of_order_is_decided_in_this_method": false}, "notes_on_the_results": {"notes": ["The free electrons' plasma energy is 3.62 eV (3.7 across c and 3.4 along c). The mean ε₁ first rises through zero at 3.94 eV, but with an ε₂ of 4.0 that is too damped to count as a plasmon. With such a loss a zero counts only if its width is under a fifth of its energy, and this one's width is 1.30 eV. The lowest zero that is sharp, or has little loss, is the plasmon at 12.00 eV.", "Up to 8 eV, the mean ε₂ of the transitions between bands has a local peak of 8.8 at 5.6 eV. It is already over 1 at 0.3 eV, the lowest energy that is looked at, so no onset is given. A clear window, in which it stays under 1 just above the plasmon, is looked for only where the plasmon lies under 5 eV.", "At 633 nm, depending on the polarisation, it reflects 52% across c and 57% along c, a contrast of 6 points by the unrounded values.", "Between 0.5 and 5 eV, a small sphere of it in water absorbs with its most prominent peak at 3.32 eV, where its cross-section for each volume is 65 μm² per μm³ and ε is −1.9 + 4.6i for the polarisation that absorbs most. The sphere's plasmon needs ε₁ near −3.5 and a small ε₂.", "From 3.60 eV to 3.99 eV, ε₁ is negative for one polarisation and positive for another, and that is the widest of several such stretches. But to count as hyperbolic it has to be larger in size than ε₂ in both, and no such range is 0.05 eV wide. Within that stretch it comes nearest at 3.92 eV, where ε is −0.45 + 3.9i across c and 0.45 + 4.4i along c.", "The remaining notes are on the crystal's structure and ground state.", "The magnetic order is undecided, since the lowest states are too close to rank with confidence. DFT often gives a metal weak moments that the real one lacks, so this one's may not be real."]}, "run_times": {"this_property": ["r²SCAN single point with independent-particle optics (8 atoms, 484 k-points, 71 empty bands, k·p interpolation between the k-points, spin-polarised): 25 min on 4 vCPUs (AMD EPYC)."]}}